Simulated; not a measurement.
{"material": "amorphous SiO₂/largely crystalline HfO₂ with an oxide layer of 50% Bi and 50% Ca", "family": "dipole layers between amorphous silica and largely crystalline hafnia", "design": {"dopant": "Ca", "codopant": "Bi", "share": 50}, "added_cations_1e14_per_cm2": {"Bi": 3.63, "Ca": 3.63}, "method": "Learned potentials made this structure. NEP89 quenched the two films, and PET-MAD relaxed them, and then, with every mass set to 25 u, melted the middle of the stack at 5000 K, held it at 3200 K for 4.5 ps, cooled it to 1400 K in 9 ps and then to 100 K, and relaxed it. r²SCAN at 500 eV (PAW, Γ point, dipole correction) then relaxed it for up to 12 steps, towards 0.12 eV/Å. Atoms tagged 0 stayed where the potentials put them, and those tagged 2 moved as one body. The undoped stacks' and crystalline oxides' values were calculated beforehand in the DFT code, with the same PAW files. A threshold shift is the vacuum step of a blank, which is the same stack with a layer of HfO₂, less this stack's.", "check_against_measurements": "This method missed its check: for six elements, differences between mean shifts were 0.32 V off, where 0.25 was allowed and predicting no change gives 0.44. That supports a large change's direction, and not its size. The other quantities are unchecked. No measured shift was compared for Bi. No measured shift was compared for Ca.", "limits": "There is no silicon channel, gate metal or fixed charge, and the layer was put at the interface by hand. The potentials have no explicit long-range electrostatics. PET-MAD's energies favour large dipoles more than r²SCAN's do, so it probably exaggerates differences between layers. The slab's free faces can set its gap. The melt's height is fixed by an assumed volume for each oxide, which the added thickness mostly repeats.", "note": "This is one small glass. Its step scatters from glass to glass by 0.6 to 1.2 V, depending on the layer, so only the mean of many is a prediction. A state's shares are as the DFT code divides it among the atoms, and another division would give other shares.", "zero_of_the_shifts": "The blank only adds HfO₂ to HfO₂, which should shift nothing, yet its vacuum step lies 0.26 ± 0.05 V from that of the stack with no layer, for an unknown cause. So the zero of these shifts is unsure by about that much, and those from the blank were mostly more negative than the measured ones.", "threshold_shift_of_all_cells_V": {"mean": -0.897, "standard_error": 0.081, "cells": 127, "mean_from_the_stack_with_no_layer": -0.626}, "r2SCAN": {"vacuum_step_hafnia_less_silica_eV": -1.8, "slab_gap_eV": 3.583, "highest_filled_state_shares": {"Si": 0.01, "O": 0.75, "Hf": 0.01, "Bi": 0.2, "Ca": 0.02}, "lowest_empty_state_shares": {"Si": 0.0, "O": 0.39, "Hf": 0.61, "Bi": 0.0, "Ca": 0.0}, "threshold_shift_V": 0.396, "largest_force_left_eV_per_angstrom": 0.057, "dopants": {"Bi": {"effective_coordination_number": 3.35, "oxygen_bond_angstrom": 2.169, "share_of_its_oxygens_on_Si": 0.2, "share_of_its_oxygens_on_Hf": 0.4}, "Ca": {"effective_coordination_number": 4.87, "oxygen_bond_angstrom": 2.321, "share_of_its_oxygens_on_Si": 0.22, "share_of_its_oxygens_on_Hf": 0.61}}, "Si_O_Si_bridges": 45, "oxygens_on_one_Si": 6, "O_O_bonds": 0}, "structure_from_the_learned_potentials": {"cell_angstrom": [10.5, 10.5, 29.0], "elements": "Si O Si O O Si Si O Si O O O O Si O Si O O O O Si O Si O O Si Si Si O O O O Si O O Si O O O Si O O O Si O Si O O O O O O O Si Si O O O O O O O Si Si Si O Si O O Si O O O Hf O O O Hf Hf O Hf O O O O O O O O O O Hf O O O Hf O O O Hf O O O O O Hf O O O Hf O Hf O Hf Hf O Hf O O O O O Hf Hf O Hf Hf O O O Hf O Hf Hf O O Hf O O O Hf O Hf Hf Bi O O Ca O O Bi Bi O O Ca Bi O O Ca Ca O O", "tags": "000011000110111111111010000111101010110101001101010011001110000000001100122111212212122122211111112122112221221221221211122211112212211221222111111111111111111111", "positions_angstrom": [[4.75, 7.036, 8.589], [2.42, 5.132, 5.843], [0.911, 1.338, 6.108], [9.968, 1.146, 5.339], [6.336, 0.091, 13.344], [7.425, 5.664, 9.284], [4.015, 5.354, 6.22], [6.361, 6.863, 8.799], [9.177, 10.267, 5.772], [10.186, 8.29, 9.632], [4.272, 1.22, 12.027], [8.077, 5.046, 7.941], [2.467, 3.627, 12.23], [3.686, 0.558, 10.687], [6.897, 4.396, 10.171], [0.754, 8.386, 12.58], [2.929, 5.058, 10.17], [9.993, 7.439, 12.09], [4.5, 0.669, 9.29], [2.241, 8.59, 9.352], [1.603, 4.742, 9.327], [4.184, 5.686, 7.829], [3.056, 8.192, 10.684], [8.884, 2.545, 8.053], [4.571, 6.675, 5.432], [6.017, 2.934, 6.195], [1.333, 4.062, 6.436], [5.521, 1.435, 13.046], [2.1, 7.685, 11.866], [6.704, 3.804, 15.869], [2.134, 0.892, 10.42], [9.097, 10.41, 7.412], [0.859, 3.523, 11.918], [2.568, 8.235, 5.452], [4.642, 3.268, 10.583], [8.727, 3.839, 7.08], [0.797, 8.437, 14.152], [6.744, 1.678, 9.859], [7.56, 3.459, 5.991], [9.083, 7.78, 10.725], [10.188, 4.301, 6.443], [6.474, 2.589, 12.283], [1.618, 2.688, 5.602], [0.97, 7.788, 8.804], [1.052, 6.188, 8.894], [0.617, 0.714, 11.014], [4.386, 8.223, 7.528], [0.384, 1.961, 12.031], [6.209, 0.022, 7.447], [9.975, 0.785, 9.85], [0.701, 8.116, 7.27], [10.209, 9.089, 5.251], [0.596, 3.989, 10.366], [3.704, 4.336, 11.401], [6.171, 10.5, 5.817], [0.667, 1.459, 7.707], [8.549, 6.336, 10.198], [4.602, 5.306, 12.299], [4.27, 7.276, 10.121], [5.818, 1.536, 5.356], [7.659, 10.104, 5.242], [1.819, 3.884, 7.958], [4.148, 8.184, 5.906], [5.887, 1.155, 8.557], [1.2, 8.951, 5.966], [4.926, 4.071, 5.803], [9.696, 1.158, 8.298], [5.078, 9.391, 5.316], [0.011, 4.281, 13.046], [6.247, 3.018, 10.708], [1.77, 10.483, 5.977], [5.759, 2.565, 7.766], [6.758, 7.848, 20.094], [4.325, 2.507, 23.334], [0.325, 9.511, 21.746], [6.653, 4.27, 20.108], [4.086, 0.685, 19.911], [5.284, 9.503, 19.658], [6.991, 7.757, 22.231], [4.932, 2.02, 14.438], [4.327, 6.006, 23.333], [3.182, 0.758, 23.756], [9.093, 2.103, 18.479], [5.624, 7.756, 23.704], [9.562, 4.482, 19.393], [0.327, 6.009, 21.746], [5.575, 9.51, 21.747], [6.956, 6.227, 18.064], [0.372, 4.257, 23.7], [8.101, 2.507, 21.942], [8.103, 6.007, 21.94], [2.931, 4.4, 18.062], [9.001, 9.903, 18.728], [9.924, 1.262, 15.452], [1.964, 0.762, 16.395], [5.572, 6.004, 19.569], [7.694, 5.22, 13.527], [1.16, 0.761, 19.788], [8.431, 4.257, 23.754], [0.324, 5.931, 19.661], [5.572, 2.508, 21.747], [3.183, 7.758, 23.755], [7.201, 1.029, 16.156], [1.534, 7.738, 20.141], [0.322, 2.506, 21.743], [9.576, 2.506, 23.33], [3.18, 4.258, 23.758], [4.226, 7.752, 19.98], [5.622, 4.256, 23.703], [9.579, 9.506, 23.334], [6.687, 0.744, 20.04], [9.576, 6.006, 23.331], [0.375, 0.758, 23.703], [5.148, 2.703, 16.275], [1.74, 4.257, 22.23], [2.853, 9.508, 21.944], [2.64, 0.562, 18.242], [5.575, 6.007, 21.746], [9.596, 7.497, 19.277], [8.552, 8.37, 16.355], [1.554, 4.246, 20.109], [8.433, 0.759, 23.758], [4.327, 9.508, 23.332], [6.99, 0.757, 22.232], [3.809, 2.255, 17.992], [0.137, 9.315, 19.617], [7.928, 7.99, 18.177], [1.564, 6.03, 18.061], [2.85, 2.508, 21.945], [2.854, 6.006, 21.944], [5.169, 2.484, 19.71], [5.623, 0.759, 23.705], [1.739, 0.757, 22.228], [2.868, 7.688, 18.523], [4.201, 4.278, 19.618], [8.102, 9.508, 21.95], [1.742, 7.757, 22.229], [3.748, 4.11, 16.271], [8.433, 7.754, 23.757], [0.374, 7.759, 23.702], [6.989, 4.257, 22.229], [9.477, 4.009, 15.72], [7.626, 0.822, 18.142], [0.138, 2.75, 19.515], [8.21, 2.487, 14.747], [3.871, 9.492, 11.183], [3.839, 9.434, 18.038], [0.142, 9.582, 15.902], [1.244, 3.031, 17.828], [6.31, 2.464, 18.084], [9.547, 5.726, 14.244], [1.04, 2.557, 15.645], [5.983, 7.711, 13.978], [7.922, 8.782, 11.024], [6.053, 8.769, 12.011], [5.706, 5.67, 14.154], [4.116, 6.194, 18.002], [6.492, 9.485, 17.965], [7.925, 4.174, 17.864], [6.749, 9.381, 15.292], [1.304, 9.183, 18.017], [0.571, 9.858, 11.877]]}, "structure_after_r2SCAN": {"cell_angstrom": [10.5, 10.5, 29.0], "elements": "Si O Si O O Si Si O Si O O O O Si O Si O O O O Si O Si O O Si Si Si O O O O Si O O Si O O O Si O O O Si O Si O O O O O O O Si Si O O O O O O O Si Si Si O Si O O Si O O O Hf O O O Hf Hf O Hf O O O O O O O O O O Hf O O O Hf O O O Hf O O O O O Hf O O O Hf O Hf O Hf Hf O Hf O O O O O Hf Hf O Hf Hf O O O Hf O Hf Hf O O Hf O O O Hf O Hf Hf Bi O O Ca O O Bi Bi O O Ca Bi O O Ca Ca O O", "tags": "000011000110111111111010000111101010110101001101010011001110000000001100122111212212122122211111112122112221221221221211122211112212211221222111111111111111111111", "positions_angstrom": [[4.75, 7.036, 8.589], [2.42, 5.132, 5.843], [0.911, 1.338, 6.108], [9.968, 1.146, 5.339], [6.368, 0.075, 13.135], [7.444, 5.683, 9.278], [4.015, 5.354, 6.22], [6.361, 6.863, 8.799], [9.177, 10.267, 5.772], [10.214, 8.32, 9.641], [4.262, 1.277, 11.963], [8.077, 5.046, 7.941], [2.517, 3.64, 12.18], [3.663, 0.586, 10.649], [6.947, 4.411, 10.171], [0.786, 8.428, 12.537], [2.943, 5.101, 10.144], [9.978, 7.52, 12.091], [4.494, 0.666, 9.265], [2.254, 8.6, 9.309], [1.618, 4.759, 9.31], [4.184, 5.686, 7.829], [3.05, 8.219, 10.649], [8.884, 2.545, 8.053], [4.571, 6.675, 5.432], [6.017, 2.934, 6.195], [1.333, 4.062, 6.436], [5.551, 1.423, 12.938], [2.082, 7.679, 11.802], [6.837, 3.89, 15.602], [2.12, 0.943, 10.37], [9.097, 10.41, 7.412], [0.904, 3.563, 11.885], [2.568, 8.235, 5.452], [4.668, 3.31, 10.507], [8.727, 3.839, 7.08], [0.908, 8.46, 14.102], [6.75, 1.675, 9.851], [7.56, 3.459, 5.991], [9.084, 7.824, 10.702], [10.188, 4.301, 6.443], [6.477, 2.63, 12.244], [1.618, 2.688, 5.602], [0.97, 7.788, 8.804], [1.044, 6.193, 8.881], [0.62, 0.763, 10.998], [4.386, 8.223, 7.528], [0.411, 2.008, 12.027], [6.209, 0.022, 7.447], [9.96, 0.81, 9.858], [0.701, 8.116, 7.27], [10.209, 9.089, 5.251], [0.616, 4.0, 10.339], [3.744, 4.368, 11.351], [6.171, 10.5, 5.817], [0.667, 1.459, 7.707], [8.566, 6.374, 10.183], [4.649, 5.342, 12.231], [4.293, 7.325, 10.121], [5.818, 1.536, 5.356], [7.659, 10.104, 5.242], [1.819, 3.884, 7.958], [4.148, 8.184, 5.906], [5.887, 1.155, 8.557], [1.2, 8.951, 5.966], [4.926, 4.071, 5.803], [9.696, 1.158, 8.298], [5.078, 9.391, 5.316], [0.089, 4.367, 13.0], [6.264, 3.042, 10.664], [1.77, 10.483, 5.977], [5.759, 2.565, 7.766], [7.001, 8.002, 19.815], [4.567, 2.662, 23.052], [0.566, 9.665, 21.464], [6.895, 4.414, 19.83], [4.324, 0.808, 19.656], [5.532, 9.642, 19.378], [7.232, 7.912, 21.949], [4.98, 1.939, 14.358], [4.569, 6.16, 23.051], [3.423, 0.912, 23.474], [9.307, 2.236, 18.265], [5.866, 7.91, 23.421], [9.799, 4.64, 19.118], [0.568, 6.164, 21.463], [5.817, 9.664, 21.465], [7.186, 6.355, 17.796], [0.614, 4.411, 23.418], [8.342, 2.662, 21.66], [8.345, 6.162, 21.658], [3.145, 4.556, 17.808], [9.284, 10.034, 18.349], [10.118, 1.402, 15.262], [2.176, 0.927, 16.167], [5.806, 6.14, 19.286], [7.79, 5.342, 13.394], [1.393, 0.913, 19.518], [8.673, 4.412, 23.471], [0.558, 6.086, 19.38], [5.814, 2.663, 21.465], [3.425, 7.913, 23.473], [7.432, 1.139, 15.887], [1.779, 7.892, 19.86], [0.563, 2.661, 21.461], [9.818, 2.661, 23.048], [3.422, 4.412, 23.476], [4.464, 7.895, 19.698], [5.864, 4.411, 23.421], [9.821, 9.661, 23.052], [6.938, 0.869, 19.766], [9.818, 6.161, 23.049], [0.616, 0.913, 23.42], [5.306, 2.799, 16.072], [1.982, 4.412, 21.948], [3.095, 9.663, 21.661], [2.869, 0.684, 17.989], [5.817, 6.161, 21.464], [9.833, 7.652, 19.012], [8.742, 8.424, 16.066], [1.803, 4.411, 19.829], [8.675, 0.914, 23.476], [4.569, 9.662, 23.05], [7.232, 0.912, 21.95], [3.992, 2.421, 17.798], [0.371, 9.461, 19.34], [8.164, 8.111, 17.902], [1.793, 6.195, 17.785], [3.092, 2.663, 21.663], [3.096, 6.161, 21.661], [5.39, 2.621, 19.452], [5.865, 0.914, 23.423], [1.981, 0.911, 21.946], [3.118, 7.836, 18.234], [4.449, 4.434, 19.347], [8.344, 9.662, 21.668], [1.983, 7.912, 21.947], [3.91, 4.21, 16.009], [8.674, 7.909, 23.475], [0.616, 7.913, 23.42], [7.231, 4.412, 21.947], [9.588, 4.115, 15.594], [7.867, 0.95, 17.86], [0.368, 2.913, 19.238], [8.414, 2.616, 14.503], [3.817, 9.532, 11.181], [4.094, 9.582, 17.753], [0.283, 9.738, 15.75], [1.437, 3.217, 17.557], [6.52, 2.564, 17.824], [9.613, 5.868, 14.156], [1.234, 2.698, 15.4], [6.08, 7.77, 13.857], [7.933, 8.846, 10.95], [6.033, 8.735, 11.861], [5.797, 5.736, 14.058], [4.355, 6.333, 17.717], [6.736, 9.613, 17.684], [8.14, 4.282, 17.607], [6.881, 9.469, 15.075], [1.555, 9.332, 17.762], [0.606, 9.907, 11.864]]}, "run_times": ["melt and quench of 2 cells with the learned potential PET-MAD, 64 runs (162 atoms): 3,067 to 6,773 s each on 4 vCPUs (AMD EPYC, Intel Xeon).", "r²SCAN relaxation, 128 runs (162 atoms): 112 to 903 s each on 16 vCPUs (AMD EPYC, Intel Xeon).", "HSE06 single point, 4 runs (162 atoms): 463 to 796 s each on 16 vCPUs (AMD EPYC)."]}